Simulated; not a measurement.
{"formula": "WMo2", "space_group": "Fmmm", "property": "surface energy and work function", "of": {"face": "(1 1 1)", "termination": "Mo, with W at 0.84 Å beneath it as cut"}, "method": {"name": "r²SCAN on a slab", "program": "dft", "known_error": "In our r²SCAN tests, work functions were 0.2 eV too low on average and up to 0.7 (37 faces of 16 crystals), and five elements' mean surface energies within 21% of measurement; compounds' are untested."}, "notes": ["The surface stress is rough: in our test on one face of a metal, it went from 0.8 to 1.9 N/m with the mesh and the thickness.", "The slab is bare and stoichiometric. A learned potential (PET-OMat) chose its cut and starting positions, from which r²SCAN relaxed it. A reconstruction may have been missed, and no other thickness was tried.", "The values leave out spin–orbit coupling."], "values": {"surface_energy_J_per_m2": 3.4, "work_function_eV": 4.26, "tensile_surface_stress_averaged_over_directions_N_per_m": 2.7, "outer_atoms_move_out_from_slab_middle_A": {"Mo": -0.2}}, "structure": {"cell": {"a": 3.157, "b": 4.467, "c": 13.391}, "sites": [["W", "4a", 0, 0, 0], ["Mo", "8i", 0, 0, 0.3332]], "relaxed_in": "r²SCAN", "starting_structure": "a calculated one, made by putting other elements into a structure from the Materials Project or the Crystallography Open Database and relaxing it with the learned potential PET-OMat", "slab": {"atoms": 18, "thickness_A": 15.2, "surface_cell": {"a": 2.74, "b": 6.88, "gamma": 97.6}}}, "ground_state": {"method": "r²SCAN", "program": "dft", "energy_above_hull_meV_per_atom": 6, "magnetic_order": "none"}, "notes_on_the_results": {"notes": ["The cut breaks 32.2 Mo–Mo (2.73 to 3.16 Å), 21.4 W–Mo (2.74 to 3.16 Å) and 10.7 W–W (2.74 to 3.16 Å) bonds per nm², for the two new faces together.", "Another cut of this face gives 3.4 J/m²."]}, "run_times": {"this_property": ["The learned potential PET-OMat, first guess at the structure, which DFT may not use (3 atoms): 7 s on 4 vCPUs (Intel Xeon).", "The learned potential PET-OMat, screening and relaxations of candidate slabs, 3 runs (at most 112 atoms): from 23 s (1 face) to 73 s (13 faces) on 16 vCPUs (AMD EPYC), summing to 2.0 min.", "r²SCAN relaxation in a fixed cell (6 atoms, 196 k-points, cell with vacuum, 3 steps): 19 s on 4 vCPUs (Intel Xeon 6975P-C).", "r²SCAN relaxation in a fixed cell, 3 runs (cell with vacuum): from 19 s (18 atoms, 84 k-points, 6 steps) to 79 s (36 atoms, 42 k-points, 5 steps) on 16 vCPUs, summing to 2.3 min.", "r²SCAN single point, 5 runs: from 42 s (3 atoms, 4,000 k-points) to 2.0 min (6 atoms, 2,080 k-points) on 4 vCPUs (Intel Xeon), summing to 6.1 min.", "r²SCAN single point, 3 runs (cell with vacuum): from 46 s (18 atoms, 160 k-points) to 93 s (36 atoms, 80 k-points) on 16 vCPUs (Intel Xeon), summing to 3.1 min.", "Together these used 2.4 vCPU-hours.", "These runs were for 4 cuts of its faces together."]}}